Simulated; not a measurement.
{"formula": "ScRu2Ga", "space_group": "P4/mmm", "property": "magnetic moments under pressure", "method": {"name": "r²SCAN, from cells of slightly less and more volume with the shape and atoms relaxed, at 0 K", "program": "dft", "known_error": "In our tests of r²SCAN on three strongly magnetic metals, the net moment's fall with pressure was within 12% of the measured one in two of them, but three times too small in YFe₂, and in 29 crystals whose d ln m/d ln V was 1 or more, another meta-GGA found no magnetic order in half, and typically differed by a factor of two in the rest."}, "caution": "The crystal's structure or ground state is in some doubt; see the notes after the results.", "structure": {"cell": {"a": 4.31, "c": 3.173}, "sites": [["Sc", "1a", 0, 0, 0], ["Ru", "2e", 0, 0.5, 0.5], ["Ga", "1c", 0.5, 0.5, 0]], "relaxed_in": "r²SCAN", "starting_structure": "a calculated one from the Open Quantum Materials Database"}, "values": {"log_moment_slope_with_log_volume": 8.01, "hydrostatic_bulk_modulus_GPa": 183}, "ground_state": {"method": "r²SCAN", "program": "dft", "energy_above_hull_meV_per_atom": 0, "magnetic_order": "ferromagnetic", "kind_of_order_is_decided_in_this_method": false}, "notes_on_the_results": {"notes": ["With 2% less and more volume (steps of 0.02 in ln V), and the shape and atoms relaxed, in the same magnetic order, the pressure changes by +3.83 and −3.50 GPa, which is a bulk modulus of 183 GPa. Each 1% of volume changes a by 0.33% and c by 0.34%.", "The integral of the spin density's size, which is 0.12 μB per atom, changes by −16.83% when squeezed and by +15.22% when stretched, so d ln m/d ln V is 8.01. The net moment changes by −0.057 and +0.050 μB per formula unit.", "The remaining notes are on the crystal's structure and ground state.", "Learned potentials relaxed some other structures of this formula and put them higher, and DFT didn't calculate them, so one may still be lower.", "The magnetic order is undecided, since the lowest states are too close to rank with confidence. DFT often gives a metal weak moments that the real one lacks, so this one's may not be real."]}, "run_times": {"this_property": ["r²SCAN relaxation in a fixed cell, 5 runs (4 atoms, 3,388 k-points, spin-polarised, 1 step): 11 to 19 s each on 16 vCPUs (AMD EPYC), summing to 68 s."]}}